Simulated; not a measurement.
{"formula": "CrAu3", "space_group": "Pmmn", "property": "relaxed structure and formation energy", "method": {"name": "r²SCAN", "program": "dft", "known_error": "On magnetic metals in our tests, it missed measured formation enthalpies by 0.08 eV per atom and volumes by 2% on average. Its competing phases and elements may have used any of our builds. Put on one zero, their energies agreed within 0.13 meV per atom in nine of ten, but about one magnetic run in fifty ended in another state."}, "notes": ["A learned potential took the relaxation's first steps, and DFT finished it. No distortion of lower symmetry was looked for, except any that an order of spins or orbitals brings, so the crystal may be unstable against one.", "The values with spin–orbit coupling rest on a further run, with no atom moved and the spins started along c. All the others leave it out.", "The hull is built from a list of measured and predicted phases of these elements, in the same method. Most of those were relaxed by a learned potential and then loosely by DFT, which in a few left the potential's cell as it was.", "In our tests the cohesive energies of 22 transition metals missed by 0.4 eV per atom on average, and a compound carries its elements' errors in proportion.", "The states at the Fermi level are averaged over about 0.1 eV.", "A label such as Au1 counts that element's sites, in the structure's order.", "The formation energy is relative to antiferromagnetic bcc Cr and fcc Au.", "r²SCAN puts the magnetic metals Cr, Fe and Co too low in energy beside many of their compounds, so one that has been made can seem unstable, most of all where that element is among its competing phases. In our tests, the formation energies of CoSb, Co₂P, Zr₂Co, HfCo₂, FeGe, FeSi and Cr₃Si lay about 0.1 to 0.2 eV per atom above measured ones, but those of Pt's alloys with Cr or Fe (CrPt₃, FePt, FePt₃ and Fe₃Pt) lay about as far below.", "r²SCAN can give a metal moments that are too large, or that the real one lacks, and can choose the wrong order."], "caution": "Some of these results are doubtful; see the notes after them.", "structure": {"origin_choice": 2, "cell": {"a": 4.799, "b": 5.731, "c": 4.95}, "sites": [["Cr", "2a", 0.25, 0.25, 0.1674], ["Au", "2b", 0.25, 0.75, 0.1609], ["Au", "4e", 0.25, 0.4995, 0.6687]], "relaxed_in": "r²SCAN", "before_relaxation": {"source": "a calculated one from the Alexandria database", "space_group": "Pmmn", "origin_choice": 2, "cell": {"a": 4.823, "b": 5.726, "c": 5.053}, "sites": [["Cr", "2a", 0.25, 0.25, 0.1631], ["Au", "2b", 0.25, 0.75, 0.1573], ["Au", "4e", 0.25, 0.5004, 0.666]]}}, "values": {"formation_energy_eV_per_atom": -0.085, "energy_above_hull_meV_per_atom": 6, "cohesive_energy_eV_per_atom": 3.52, "band_gap_eV": 0.0, "states_at_fermi_level_per_eV_per_atom": 0.27, "unenhanced_sommerfeld_coefficient_mJ_per_K2_per_mol_of_atoms": 0.64, "density_g_per_cm3": 15.68, "volume_Å3_per_atom": 17.02, "magnetic_order": "antiferromagnetic", "kind_of_order_is_decided_in_this_method": true, "net_moment_μB_per_formula_unit": 0.0, "formation_energy_with_spin_orbit_eV_per_atom": -0.095, "band_gap_with_spin_orbit_eV": 0.0, "states_at_fermi_level_with_spin_orbit_per_eV_per_atom": 0.29, "dimensions_of_bonding": 3, "is_polar": false, "nearest_neighbours_Å": {"Au–Au": 2.83, "Cr–Au": 2.85}, "neighbours": {"Cr": "12 Au at 2.85 to 2.91 Å [anticuboctahedron]", "Au1": "8 Au (2 at 2.83, 2 at 2.90 and 4 at 2.92 Å) and 4 Cr (2 at 2.87 and 2 at 2.90 Å) [anticuboctahedron]", "Au2": "8 Au at 2.83 to 2.92 Å and 4 Cr (1 at 2.85, 1 at 2.86 and 2 at 2.91 Å) [anticuboctahedron]"}, "lowest_mixture_of_other_formulas": [{"formula": "CrAu4", "space_group": "I4/m", "share_of_atoms": 0.833, "formation_energy_eV_per_atom": -0.08, "structure_is_from": "the Materials Project"}, {"formula": "CrAu", "space_group": "P4/mmm", "share_of_atoms": 0.167, "formation_energy_eV_per_atom": -0.147, "structure_is_by_analogy": true}], "energy_above_that_mixture_meV_per_atom": 6}, "notes_on_the_results": {"notes": ["Another structure of this formula, one from Alexandria in space group I4/mmm, lies 1 meV per atom below the crystal, which counts as a tie, and has nearly the same volume.", "In its magnetic order, a distortion shifts atoms by up to 0.01 Å, which is averaged out in the structure that is given.", "Its electrons could fill whole bands, but these overlap the next by at least 1.01 eV."]}, "run_times": {"relaxation_and_ground_state": ["The learned potential PET-OMat, first guess at the structure, which DFT may not use (8 atoms): 9 s on 4 vCPUs (AMD EPYC).", "r²SCAN single point, 6 runs (8 atoms, spin-polarised): from 13 s (72 k-points) to 47 s (336 k-points, light settings) on 4 vCPUs (Intel Xeon), summing to 3.5 min.", "r²SCAN single point, 12 runs (spin-polarised): from 7 s (16 atoms, 168 k-points, light settings) to 38 s (16 atoms, 336 k-points) on 16 vCPUs, summing to 4.3 min.", "r²SCAN relaxation, 3 runs (spin-polarised): from 12 s (16 atoms, 144 k-points, 6 steps) to 42 s (16 atoms, 144 k-points, 7 steps) on 16 vCPUs, summing to 73 s.", "r²SCAN single point with band energies (16 atoms, 336 k-points, bands at 261 k-points, spin-polarised): 40 s on 16 vCPUs (AMD EPYC).", "r²SCAN single point with density of states (16 atoms, 75 k-points, 600-point k-mesh for the density of states, spin-polarised): 57 s on 16 vCPUs (Intel Xeon).", "r²SCAN+SOC single point with density of states (16 atoms, 75 k-points, 600-point k-mesh for the density of states): 2.1 min on 16 vCPUs (Intel Xeon).", "Together these used 2.7 vCPU-hours."]}}